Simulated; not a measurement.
{"formula": "LiBaGaSb2", "space_group": "I-4m2", "property": "refractive index and optical absorption", "method": {"name": "r²SCAN+rVV10 by independent particles, moved to HSE06's gap, without excitons, local fields, phonons or spin–orbit coupling", "program": "dft", "known_error": "In our test on PbTe, whose gap spin–orbit coupling nearly closes, this method falsely made it a solar cell of 28% efficiency."}, "notes": ["The remaining notes are on the crystal's structure and ground state.", "With spin–orbit coupling a gap in r²SCAN+rVV10 is usually too narrow, so it needn't be nearer the real one than the gap without."], "caution": "Some of these results are doubtful; see the notes after them.", "structure": {"cell": {"a": 4.376, "c": 14.396}, "sites": [["Li", "2a", 0, 0, 0], ["Ba", "2c", 0, 0.5, 0.25], ["Ga", "2b", 0, 0, 0.5], ["Sb", "4f", 0, 0.5, 0.6163]], "relaxed_in": "r²SCAN+rVV10", "starting_structure": "a calculated one from the Alexandria database"}, "values": {"refractive_index_at_long_wavelengths": 4.11, "electronic_permittivity": 16.9, "refractive_index_at_589_nm": 3.95, "refractive_index_at_589_nm_by_polarisation": {"across c": 3.82, "along c": 4.27}, "birefringence_at_long_wavelengths": 0.773, "birefringence_at_589_nm": 0.45, "abbe_number": null, "onset_of_direct_absorption_at_1_per_μm_eV": 0.37, "onset_above_band_gap_eV": 0.03, "onset_of_direct_absorption_at_10_per_μm_eV": 1.37, "direct_absorption_at_589_nm_per_μm": 29, "efficiency_of_an_ideal_solar_cell_0.5_μm_thick_by_direct_absorption_percent": 6.5}, "ground_state": {"method": "r²SCAN+rVV10", "program": "dft", "energy_above_hull_meV_per_atom": 13, "magnetic_order": "none"}, "notes_on_the_results": {"notes": ["Spin–orbit coupling takes much of HSE06's gap, so this spectrum, which lacks it, may be far from the real one.", "Every transition is moved up by 0.18 eV, which makes the least direct gap 0.34 eV, as in HSE06. That is also its band gap.", "The transition across r²SCAN+rVV10's least direct gap, at Γ, is allowed: its Kane energy 2|p|²/m is 3.58 eV, as a mean over polarisations (0.00 across c and 11 along c).", "Some polarisation reaches 1 per μm at 0.34 eV, and at 0.80 eV all of them do, a spread of 0.46 eV. By axis, it is first reached at 0.80 eV across c and 0.34 eV along c.", "Up to 7 eV, the mean ε₂, smoothed by 0.1 eV, has a peak of 20 at 3.1 eV.", "Light of 589 nm lies above the direct gap, so the index there is the real part of a complex one, which we haven't tested and which can change fast with the wavelength. The mean index rises by 0.0804 from 656 to 486 nm, for an Abbe number of 36.6, which doesn't count, since the crystal absorbs at or near those wavelengths.", "Sunlight (AM1.5G) offers 68.2 mA/cm² above the band gap of 0.34 eV, of which a film 500 nm thick on a mirror, with no reflection at its front, absorbs 66.1. With only the radiative loss of a perfect absorber with that gap, a film's efficiency would be 6.5%. That is as uncertain as the absorption near the edge.", "The shift exceeds the gap that it corrects, so the strength of the absorption near the edge is uncertain. If p, d or f levels of Sb form a band edge, spin–orbit coupling mixes them, which can shrink the spread between polarisations.", "Spin–orbit coupling, which is left out, narrows the least direct gap by 0.16 eV, and may move the onsets by as much. A solar cell's efficiency could be far from this one.", "Spin–orbit coupling may invert these bands, which would make this spectrum's edge false.", "The onsets share the error of HSE06's gap. In our tests on 27 semiconductors to which it gave under 1 eV, HSE06 missed the measured gap by 0.2 eV on average.", "The remaining notes are on the crystal's structure and ground state.", "In r²SCAN+rVV10, a gap as narrow as this crystal's is often half the real one, or less."]}, "run_times": {"this_property": ["HSE06 single point with band energies, 3 runs (5 atoms, 147 k-points): from 24 s (bands at 3 k-points) to 32 s (bands at 5 k-points) on 16 vCPUs (Intel Xeon), summing to 84 s.", "r²SCAN+rVV10 single point with independent-particle optics (5 atoms, 243 k-points, 59 bands, k·p interpolation between the k-points): 32 s on 4 vCPUs (Intel Xeon).", "r²SCAN+rVV10 single point with independent-particle optics (5 atoms, 243 k-points, 1 k-point for the optics, 13 empty bands): 19 s on 4 vCPUs (Intel Xeon).", "Together these used 26 vCPU-minutes."]}}